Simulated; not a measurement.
{"formula": "TaNb2V", "space_group": "P4/mmm", "property": "magnetic ground state among collinear orders", "method": {"name": "r²SCAN", "program": "dft", "known_error": "On metals of V to Ni other than oxides and halides in our tests, it told rightly whether a magnet has a net moment or is an antiferromagnet in 82 of 96, made strong magnets' net moments 14% too large on average, and gave moments to 13 of 22 that have no magnetic order. Its competing phases and elements may have used any of our builds. Put on one zero, their energies agreed within 0.13 meV per atom in nine of ten, but about one magnetic run in fifty ended in another state."}, "notes": ["The moments are spins alone, and a site's is that within a sphere whose radius is about 0.4 of its atom's shortest bond.", "The values with spin–orbit coupling rest on a further run, with no atom moved and the spins started along c. All the others leave it out.", "Plain r²SCAN's moments in the antiferromagnetic metals that we tested were about right where the measured ones are large, but 1 to 2 μB too high where those are about 2 μB or less. Plain r²SCAN also gives moments, small or large, to many metals that have no magnetic order."], "caution": "Some of these results are doubtful; see the notes after them.", "values": {"magnetic_order": "antiferromagnetic", "kind_of_order_is_decided_in_this_method": true, "net_moment_μB_per_formula_unit": 0.0, "site_moments_μB": {"V": [1.58, -1.58]}, "with_spin_orbit": {"sizes_of_spin_moments_μB": {"V": 1.59}}, "without_it_on_the_same_k_points": {"sizes_of_spin_moments_μB": {"V": 1.6}}, "list_of_orders": [{"order": "the ground state's order (spins opposed in all of the V–V pairs at 3.25 Å and 1/3 at 6.49 Å)", "energy_meV_per_magnetic_atom": -57}, {"order": "spins opposed in all of the V–V pairs at 3.25 Å and none at 6.49 Å", "energy_meV_per_magnetic_atom": -31}, {"order": "spins opposed in half of the V–V pairs at 3.25 Å and 1/3 at 6.49 Å (1.2 μB on V)", "energy_meV_per_magnetic_atom": -1.2}, {"order": "parallel spins (1.1 μB on V)", "energy_meV_per_magnetic_atom": 0}]}, "structure": {"cell": {"a": 3.273, "c": 6.424}, "sites": [["Ta", "1a", 0, 0, 0], ["Nb", "2h", 0.5, 0.5, 0.258], ["V", "1b", 0, 0, 0.5]], "relaxed_in": "r²SCAN", "starting_structure": "a calculated one from the Alexandria database"}, "ground_state": {"method": "r²SCAN", "program": "dft", "energy_above_hull_meV_per_atom": 79}, "notes_on_the_results": {"notes": ["By their coarse meshes of k-points, the list's energies can be several meV off.", "Spins are opposed in all of the V–V pairs at 3.27 Å and in none at 4.63 Å. The spins form alternating (111) layers, 2.2 Å apart.", "This is the lowest state found from seven collinear starts. The list's distances and energies, per V, are from rougher runs with fewer k-points, on the structure relaxed from parallel spins. With the two compared states relaxed and with the full k-points, this state lies 55 meV per V below parallel spins. The list leaves out further states, from +8.5 up."]}}